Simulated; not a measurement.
{"material": "amorphous Hf₅₉Si₂₉Y₁₂ oxide", "nominal_atomic_percent": {"Hf": 20.07, "O": 65.99, "Si": 9.86, "Y": 4.08}, "how_its_cells_were_made": "The learned potential PET-MAD-S 1.6 cooled 6 melts of about 100 atoms (starting temperature 4200 to 4500 K) at 93 to 99 K/ps, with its pressure corrected to DFT's, to 45% of their starting temperature, and then to 300 K in a few ps. VASP, in r²SCAN+rVV10 without spin, then relaxed each glass's atoms and volume at 0 K. Springs kept the hot anions from pairing. So fast a quench leaves more disorder than a real glass has, and the composition may really crystallise or unmix.", "cell": "Number 2 of 6. One cell's values scatter about the glass's.", "atoms_in_the_cell": {"Hf": 20, "O": 66, "Si": 10, "Y": 4}, "structure": {"method": "A learned potential's quench, last relaxed in r²SCAN+rVV10 by our DFT code.", "cubic_cell_side_angstrom": 10.868, "positions_angstrom": {"Hf": [[0.74, 5.65, 5.93], [3.96, 9.66, 3.42], [9.07, 5.3, 0.23], [6.67, 10.64, 9.34], [8.36, 10.63, 6.29], [5.62, 6.79, 3.08], [8.71, 2.4, 9.11], [8.43, 9.17, 3.32], [6.97, 7.3, 9.65], [4.62, 3.84, 2.32], [6.17, 2.43, 6.91], [6.06, 8.17, 6.28], [10.05, 1.49, 3.68], [3.91, 0.53, 0.13], [7.25, 1.88, 1.12], [3.66, 5.89, 8.14], [8.35, 5.34, 3.69], [2.11, 2.05, 2.06], [3.34, 9.17, 8.56], [3.74, 7.54, 0.52]], "O": [[3.28, 10.27, 6.84], [6.08, 2.11, 2.89], [8.53, 3.39, 10.84], [8.78, 1.85, 2.3], [3.09, 0.02, 1.95], [4.81, 8.47, 2.01], [10.49, 8.25, 10.76], [8.09, 0.96, 10.29], [1.95, 1.69, 10.85], [9.22, 6.02, 9.19], [4.34, 1.85, 7.17], [5.28, 8.15, 9.98], [6.58, 9.71, 7.46], [1.22, 6.73, 4.24], [8.2, 3.5, 7.16], [10.47, 8.5, 3.12], [9.71, 1.56, 6.05], [2.07, 0.96, 8.45], [6.61, 4.91, 2.77], [0.31, 10.7, 10.25], [4.95, 8.18, 4.55], [4.4, 4.74, 9.61], [4.64, 10.76, 9.13], [10.51, 4.14, 6.66], [0.51, 0.71, 2.38], [8.85, 9.7, 1.4], [5.91, 0.4, 0.4], [2.88, 7.13, 9.57], [6.85, 10.49, 3.16], [2.09, 9.13, 3.56], [6.9, 1.09, 5.4], [6.41, 3.08, 8.94], [5.95, 3.45, 0.63], [10.54, 7.19, 7.25], [9.59, 6.03, 5.13], [4.8, 4.93, 6.82], [9.76, 9.77, 7.4], [0.62, 8.94, 5.61], [8.01, 9.11, 9.8], [6.87, 5.39, 10.18], [2.09, 1.68, 5.89], [6.95, 7.01, 7.71], [6.62, 6.12, 5.28], [0.88, 2.75, 3.81], [3.98, 2.24, 1.23], [10.65, 2.18, 9.13], [7.56, 1.06, 7.88], [4.28, 7.71, 7.4], [2.14, 4.37, 5.39], [1.94, 7.47, 1.31], [9.62, 5.31, 2.23], [6.14, 3.52, 5.26], [9.02, 3.46, 4.51], [0.18, 5.32, 0.07], [1.79, 5.72, 7.66], [3.41, 2.62, 3.75], [4.67, 0.33, 4.38], [9.32, 10.64, 4.41], [4.48, 5.28, 4.09], [2.98, 9.53, 10.65], [7.75, 8.88, 5.36], [1.33, 8.82, 8.2], [2.47, 4.11, 1.93], [7.59, 7.31, 3.13], [4.55, 5.93, 1.5], [8.19, 7.23, 0.5]], "Si": [[5.84, 4.15, 10.03], [0.12, 8.78, 7.13], [8.99, 8.67, 0.21], [5.44, 4.95, 5.36], [2.97, 0.97, 7.07], [9.4, 3.13, 6.06], [2.2, 2.88, 4.81], [0.94, 1.15, 9.65], [6.14, 0.86, 3.94], [0.83, 8.32, 4.14]], "Y": [[0.95, 9.67, 1.18], [0.6, 6.81, 9.38], [1.04, 5.67, 2.09], [8.66, 5.87, 7.11]]}}, "density": {"method": "The volume that VASP's r²SCAN+rVV10 gave after the learned potential's quench.", "known_error": "It was 4% from the measured density (root mean square) in 45 oxide glasses and dense films.", "g_per_cm3": 6.81}, "thermal_conductivity": {"method": "Calculated by the harmonic theory of Allen and Feldman, in r²SCAN+rVV10 without spin, by our plane-wave PAW DFT code. That relaxed the cell's atoms again at its volume, to 0.003 eV/Å, and found its force constants by perturbation theory, at 500 eV and Γ. They were interpolated to 4×4×4 wavevectors, with the long-ranged forces of the Born charges. A mode's diffusivity sums its couplings to the others by the heat flux, and we gave that sum's delta function a Gaussian's standard deviation of 1.2 meV, which is four spacings of the lower half of the modes. The modes have Bose–Einstein statistics, and the structure is frozen at every temperature. Anharmonicity, the long free paths of sound waves, any electrons' heat and a film's interfaces are left out.", "known_error": "It usually reads low, and it failed its check on films. For about 55 bulk oxide glasses at room temperature, it gave a median 0.8 of the measured value, and 0.65 to 1.1 for eight in ten. About a quarter of those were measured as diffusivities, which we multiplied by our own heat capacities. For 19 oxide and nitride films the median was 0.8 too, but that range was 0.5 to 1.6, and it predicted the changes between one laboratory's films no better than assuming none. In–Zn and In–Ga–Zn oxides read 0.45 to 0.75, and no oxide of Hf or Zr could be checked. Other temperatures are nearly unchecked, and the cold values can be much lower still, as Si₃N₄'s was at 100 K.", "at_300_k_w_per_m_k": 0.718, "along_x_y_and_z_at_300_k_w_per_m_k": [0.683, 0.659, 0.813], "by_temperature_w_per_m_k": {"100 K": 0.381, "150 K": 0.509, "200 K": 0.601, "250 K": 0.669, "300 K": 0.718, "400 K": 0.783, "500 K": 0.821, "600 K": 0.844}}, "dielectric_response": {"method": "Perturbation theory in r²SCAN+rVV10 by our DFT code, on a shifted 2×2×2 mesh, with the ions' part from the harmonic modes at Γ. One soft mode can dominate that part in a cell.", "known_error": "These weren't themselves checked against measurements. In 356 oxide cells both constants were a median 2% above those of a method in VASP, whose static constant erred by about 25% against measured oxides. That one was 1.6 to 1.8 times too high for five of nine films with much La or Zr, and only 0.4 to 0.6 of the four highest measured constants, those of Nb₂O₅, SrTa₂O₆, LaLuO₃ and a bismuth borate.", "electronic_dielectric_constant": 3.62, "static_dielectric_constant": 13.5, "mean_born_charges_e": {"Hf": 4.78, "O": -2.21, "Si": 3.51, "Y": 3.82}}, "run_times": ["r²SCAN+rVV10 relaxation, perturbation theory with a field and Allen–Feldman sums in our DFT code (100 atoms): 733 s on 16 vCPUs (AMD EPYC)."]}